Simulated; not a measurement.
{"formula": "Ta4Ir5In", "space_group": "Pmmm", "property": "optical response and colour of a metal", "method": {"name": "r²SCAN", "program": "dft", "known_error": "In our tests on 21 metals, its reflectance near 633 nm missed the measured one by 4 percentage points in the median, but by 19 to 28 in copper, TiN and AuAl₂, and in an earlier test by 38 in VN."}, "notes": ["The spectrum is that of independent particles, without local fields or spin–orbit coupling. The free electrons' damping isn't calculated, but taken as 0.1 eV. The transitions between bands are smeared by 0.1 eV, and their lifetimes, which would smooth peaks and dips, are left out.", "A reflectance is a flat surface's at normal incidence, and the colour is that of its mirror reflection in daylight. They and ε are means over polarisations. The film is free-standing and has that mean ε, and the sunlight is AM1.5G. The sphere is far smaller than the wavelength, and a value for a range is a mean over photon energy. The dip is the lowest clear local minimum from 390 to 750 nm, and its place is only rough.", "The lowest plasmon is taken as the first energy at which ε₁ rises through zero with an ε₂ under 2, or under 5 if that zero is sharp. The strongest peak of energy loss can lie far higher. Over 8 eV ε₁ often grazes zero, so the plasmon can be many eV wide, and another zero could have counted. Its energy hasn't been tested against measurement."], "structure": {"cell": {"a": 2.89, "b": 3.795, "c": 14.642}, "sites": [["Ta", "2q", 0, 0, 0.0966], ["Ta", "2q", 0, 0, 0.2959], ["Ir", "1f", 0.5, 0.5, 0], ["Ir", "2t", 0.5, 0.5, 0.1963], ["Ir", "2t", 0.5, 0.5, 0.3929], ["In", "1c", 0, 0, 0.5]], "relaxed_in": "r²SCAN", "starting_structure": "a calculated one from the Alexandria database"}, "values": {"unscreened_plasma_energy_of_free_electrons_eV": 5.51, "least_unscreened_plasma_energy_over_polarisations_eV": 2.74, "polarisation_of_plasmon_and_onset": "along a", "lowest_plasmon_eV": 14.44, "interband_onset_eV": null, "reflectance_percent": {"450 nm": 53, "550 nm": 52, "633 nm": 47, "650 nm": 47}, "permittivity_at_633_nm": {"ε1": 11, "ε2": 19}, "dip_in_reflectance": {"wavelength_nm": 740, "reflectance_percent": 45}, "interband_ε2": {"0.5 eV": 58, "0.75 eV": 34, "1 eV": 26, "1.25 eV": 18, "1.5 eV": 16, "2 eV": 20, "3 eV": 22, "5 eV": 13}, "colour_CIELAB": {"L*": 77, "a*": -2, "b*": -2, "C*": 3}, "sunlight_absorbed_by_an_opaque_piece_percent": 40, "daylight_through_a_10_nm_film_percent": 18, "width_of_hyperbolic_range_eV": 0.0, "absorption_of_a_small_sphere_in_water_um2_per_um3": {"400 to 700 nm": 9.9, "700 to 1350 nm": 6.8}, "mean_interband_ε2_from_800_to_2500_nm": 27}, "ground_state": {"method": "r²SCAN", "program": "dft", "energy_above_hull_meV_per_atom": 61, "magnetic_order": "none"}, "notes_on_the_results": {"notes": ["The free electrons' plasma energy is 5.51 eV (6.7 along a, 6.2 along b and 2.7 along c). The plasmon is given for light polarised along a, where the crystal conducts best. That polarisation's ε₁ first rises through zero at 1.54 eV, but with an ε₂ of 10 that is too damped to count as a plasmon. The lowest zero that is sharp, or has little loss, is the plasmon at 14.44 eV.", "Up to 8 eV, the mean ε₂ of the transitions between bands has a local peak of 25 at 2.3 eV. For light polarised along a, the ε₂ of the transitions between bands is already over 1 at 0.3 eV, the lowest energy that is looked at, so no onset is given. A clear window, in which it stays under 1 just above the plasmon, is looked for only where the plasmon lies under 5 eV.", "At 633 nm, by axis, ε is 12 + 18i along a, 5.7 + 13i along b and 15 + 28i along c. Depending on the polarisation, it reflects 47% along a, 41% along b and 54% along c, a contrast of 13 points.", "Between 0.5 and 5 eV, a small sphere of it in water absorbs with its most prominent peak at 1.52 eV, where its cross-section for each volume is 12 μm² per μm³ and ε is −0.85 + 10i for the polarisation that absorbs most. By 5 eV that cross-section has risen further, to 40. The sphere's plasmon needs ε₁ near −3.5 and a small ε₂.", "From 2.86 eV to 4.93 eV, ε₁ is negative for one polarisation and positive for another, and that is the widest of several such stretches. But to count as hyperbolic it has to be larger in size than ε₂ in both, and no such range is 0.05 eV wide. Within that stretch it comes nearest at 3.92 eV, where ε is −1.8 + 15i along a, 5.5 + 16i along b and −4.3 + 16i along c."]}, "run_times": {"this_property": ["r²SCAN single point with independent-particle optics (10 atoms, 352 k-points, 176-point k-mesh for the optics, 174 bands, k·p interpolation between the k-points): 4.4 min on 4 vCPUs (Intel Xeon)."]}}